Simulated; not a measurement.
{"material": "amorphous SiO₂/largely crystalline HfO₂ with an oxide layer of 75% Lu and 25% Ca", "family": "dipole layers between amorphous silica and largely crystalline hafnia", "design": {"dopant": "Ca", "codopant": "Lu", "share": 75}, "added_cations_1e14_per_cm2": {"Ca": 1.81, "Lu": 5.44}, "method": "Learned potentials made this structure. NEP89 quenched the two films, and PET-MAD relaxed them, and then, with every mass set to 25 u, melted the middle of the stack at 5000 K, held it at 3200 K for 4.5 ps, cooled it to 1400 K in 9 ps and then to 100 K, and relaxed it. r²SCAN at 500 eV (PAW, Γ point, dipole correction) then relaxed it for up to 12 steps, towards 0.12 eV/Å. Atoms tagged 0 stayed where the potentials put them, and those tagged 2 moved as one body. The undoped stacks' and crystalline oxides' values were calculated beforehand in the DFT code, with the same PAW files. A threshold shift is the vacuum step of a blank, which is the same stack with a layer of HfO₂, less this stack's.", "check_against_measurements": "This method missed its check: for six elements, differences between mean shifts were 0.32 V off, where 0.25 was allowed and predicting no change gives 0.44. That supports a large change's direction, and not its size. The other quantities are unchecked. No measured shift was compared for Ca. No measured shift was compared for Lu.", "limits": "There is no silicon channel, gate metal or fixed charge, and the layer was put at the interface by hand. The potentials have no explicit long-range electrostatics. PET-MAD's energies favour large dipoles more than r²SCAN's do, so it probably exaggerates differences between layers. The slab's free faces can set its gap. The melt's height is fixed by an assumed volume for each oxide, which the added thickness mostly repeats.", "note": "This is one small glass. Its step scatters from glass to glass by 0.6 to 1.2 V, depending on the layer, so only the mean of many is a prediction. A state's shares are as the DFT code divides it among the atoms, and another division would give other shares.", "zero_of_the_shifts": "The blank only adds HfO₂ to HfO₂, which should shift nothing, yet its vacuum step lies 0.26 ± 0.05 V from that of the stack with no layer, for an unknown cause. So the zero of these shifts is unsure by about that much, and those from the blank were mostly more negative than the measured ones.", "threshold_shift_of_all_cells_V": {"mean": -0.442, "standard_error": 0.078, "cells": 128, "mean_from_the_stack_with_no_layer": -0.178}, "r2SCAN": {"vacuum_step_hafnia_less_silica_eV": -1.617, "slab_gap_eV": 3.72, "highest_filled_state_shares": {"O": 0.92, "Si": 0.04, "Hf": 0.0, "Lu": 0.04, "Ca": 0.0}, "lowest_empty_state_shares": {"O": 0.45, "Si": 0.0, "Hf": 0.53, "Lu": 0.01, "Ca": 0.01}, "threshold_shift_V": -0.31, "largest_force_left_eV_per_angstrom": 0.114, "dopants": {"Ca": {"effective_coordination_number": 4.02, "oxygen_bond_angstrom": 2.347, "share_of_its_oxygens_on_Si": 0.44, "share_of_its_oxygens_on_Hf": 0.56}, "Lu": {"effective_coordination_number": 5.22, "oxygen_bond_angstrom": 2.209, "share_of_its_oxygens_on_Si": 0.48, "share_of_its_oxygens_on_Hf": 0.55}}, "Si_O_Si_bridges": 42, "oxygens_on_one_Si": 12, "O_O_bonds": 0}, "structure_from_the_learned_potentials": {"cell_angstrom": [10.5, 10.5, 29.0], "elements": "O O O O Si O O Si Si Si O O Si O O O O Si Si O O O O O Si Si O Si O O O O O Si Si Si O Si Si Si Si O O O O O O Si O O O O O O O O O O Si Si Si O O Si O O Si O O O Si O O O O O Hf O O Hf O O O O Hf O O O O O O O Hf O Hf O Hf O O Hf O O Hf Hf Hf Hf O Hf Hf O O Hf O O Hf O O O O O O Hf Hf O Hf O O O O O Hf Hf Hf O O Hf O Hf O O Hf O O O O O O O O Lu Lu Lu Lu Lu Ca O O O O Ca O O Lu", "tags": "1011010000011000100100010110010101111111100011011001010111101110100100012111122221221221111122111222111211122112121221212111211212122222122112221111111111111111111", "positions_angstrom": [[4.856, 5.474, 9.953], [8.428, 9.501, 7.463], [1.195, 2.541, 9.696], [2.366, 6.212, 10.459], [6.46, 1.243, 5.986], [8.773, 9.27, 12.124], [7.334, 5.438, 5.704], [0.918, 10.482, 6.501], [5.293, 10.36, 8.231], [8.407, 6.592, 6.162], [3.147, 2.494, 6.07], [8.924, 4.568, 12.639], [8.449, 9.749, 10.619], [2.041, 4.934, 6.04], [6.105, 4.55, 7.953], [6.341, 0.931, 7.579], [5.126, 10.441, 9.786], [0.314, 2.493, 8.313], [7.405, 8.448, 8.158], [1.923, 9.947, 10.14], [0.814, 1.424, 7.223], [8.409, 8.034, 5.331], [5.873, 8.886, 7.77], [4.275, 4.533, 14.823], [0.693, 5.272, 6.908], [4.78, 8.996, 12.136], [7.653, 3.353, 10.666], [3.574, 0.929, 6.115], [9.287, 2.164, 8.706], [9.743, 2.044, 11.327], [3.861, 0.274, 7.59], [9.933, 9.62, 15.055], [2.281, 0.068, 5.603], [0.666, 9.35, 9.311], [3.895, 6.25, 10.939], [10.46, 5.033, 12.118], [4.275, 2.795, 12.931], [0.943, 6.372, 9.722], [8.604, 2.089, 10.177], [7.091, 1.98, 14.565], [2.138, 10.206, 11.732], [7.872, 6.982, 7.654], [10.147, 10.115, 5.552], [5.003, 0.852, 5.317], [6.174, 9.791, 12.048], [0.382, 7.866, 9.877], [0.218, 3.897, 7.572], [7.551, 3.763, 12.253], [5.032, 2.856, 9.912], [9.927, 5.966, 6.136], [1.153, 6.205, 8.135], [3.883, 5.546, 12.446], [7.592, 0.254, 5.326], [1.559, 9.032, 12.658], [3.555, 4.084, 8.08], [7.695, 0.755, 10.449], [0.535, 6.26, 12.962], [7.661, 0.461, 14.632], [0.822, 2.389, 11.284], [6.264, 4.364, 6.322], [4.692, 4.324, 13.237], [9.845, 10.134, 9.828], [10.386, 5.403, 10.506], [4.898, 4.13, 8.994], [1.637, 1.224, 12.034], [6.743, 2.852, 5.872], [3.355, 4.049, 6.455], [0.969, 3.739, 12.175], [0.94, 9.397, 7.705], [4.732, 4.597, 5.766], [8.635, 9.6, 5.854], [7.654, 8.622, 9.761], [4.643, 9.594, 21.868], [8.05, 3.239, 15.074], [7.128, 2.294, 12.904], [3.601, 2.954, 17.255], [4.588, 4.827, 16.878], [7.412, 0.847, 23.628], [2.114, 9.592, 21.662], [0.872, 2.594, 23.25], [7.412, 7.85, 23.639], [10.354, 4.679, 15.479], [7.412, 4.343, 23.634], [4.969, 4.348, 23.676], [1.267, 10.034, 16.06], [4.968, 7.842, 23.679], [4.647, 2.596, 21.863], [3.9, 4.364, 20.029], [7.692, 9.421, 18.321], [8.782, 4.357, 20.082], [5.671, 2.043, 15.283], [1.204, 1.58, 18.977], [6.117, 2.595, 23.257], [9.89, 9.593, 21.871], [9.768, 2.82, 16.208], [5.034, 9.093, 18.125], [2.876, 2.642, 19.137], [4.97, 0.846, 23.679], [7.363, 6.103, 21.679], [6.116, 9.594, 23.26], [7.205, 6.582, 18.964], [6.166, 6.043, 16.256], [8.494, 10.104, 16.402], [0.867, 6.095, 23.253], [10.371, 2.838, 19.654], [9.321, 9.649, 19.355], [10.168, 9.776, 17.627], [3.529, 7.844, 22.148], [6.111, 6.095, 23.26], [0.619, 6.532, 18.496], [8.995, 1.067, 19.99], [8.776, 7.846, 22.161], [1.224, 7.737, 15.386], [7.362, 9.596, 21.675], [5.847, 5.329, 19.79], [4.646, 6.096, 21.86], [10.224, 4.348, 23.681], [1.408, 4.086, 19.565], [2.165, 7.848, 23.626], [0.681, 1.523, 15.963], [9.892, 6.098, 21.867], [9.203, 6.048, 18.981], [3.479, 9.566, 19.151], [3.772, 0.968, 19.899], [3.532, 4.346, 22.145], [2.237, 9.505, 17.726], [2.852, 0.168, 15.11], [2.119, 2.597, 21.662], [9.25, 7.788, 20.044], [2.165, 4.341, 23.619], [0.744, 6.175, 16.501], [3.534, 0.845, 22.145], [8.78, 4.346, 22.16], [10.225, 0.846, 23.679], [9.894, 2.598, 21.867], [0.87, 9.592, 23.252], [3.317, 7.84, 20.08], [8.782, 0.846, 22.157], [2.165, 0.842, 23.616], [8.333, 7.204, 13.967], [6.336, 7.775, 17.55], [2.116, 6.101, 21.666], [10.223, 7.843, 23.683], [7.367, 2.6, 21.673], [2.666, 5.592, 17.01], [4.738, 6.281, 18.444], [9.083, 6.418, 16.974], [4.298, 7.811, 11.123], [6.025, 3.955, 18.418], [8.094, 5.594, 15.229], [3.618, 2.074, 15.067], [7.069, 8.912, 13.782], [5.449, 1.336, 11.247], [10.169, 8.224, 13.416], [7.116, 2.006, 18.909], [7.054, 8.727, 15.946], [6.3, 4.668, 12.843], [4.876, 8.287, 13.592], [8.372, 1.486, 17.08], [2.772, 7.3, 13.754], [3.745, 10.288, 12.044], [9.754, 3.697, 17.958], [2.5, 6.021, 19.343]]}, "structure_after_r2SCAN": {"cell_angstrom": [10.5, 10.5, 29.0], "elements": "O O O O Si O O Si Si Si O O Si O O O O Si Si O O O O O Si Si O Si O O O O O Si Si Si O Si Si Si Si O O O O O O Si O O O O O O O O O O Si Si Si O O Si O O Si O O O Si O O O O O Hf O O Hf O O O O Hf O O O O O O O Hf O Hf O Hf O O Hf O O Hf Hf Hf Hf O Hf Hf O O Hf O O Hf O O O O O O Hf Hf O Hf O O O O O Hf Hf Hf O O Hf O Hf O O Hf O O O O O O O O Lu Lu Lu Lu Lu Ca O O O O Ca O O Lu", "tags": "1011010000011000100100010110010101111111100011011001010111101110100100012111122221221221111122111222111211122112121221212111211212122222122112221111111111111111111", "positions_angstrom": [[4.898, 5.506, 9.895], [8.428, 9.501, 7.463], [1.229, 2.524, 9.672], [2.414, 6.23, 10.434], [6.46, 1.243, 5.986], [8.879, 9.281, 12.083], [7.334, 5.438, 5.704], [0.918, 10.482, 6.501], [5.293, 10.36, 8.231], [8.407, 6.592, 6.162], [3.147, 2.494, 6.07], [9.04, 4.591, 12.631], [8.497, 9.762, 10.592], [2.041, 4.934, 6.04], [6.105, 4.55, 7.953], [6.341, 0.931, 7.579], [5.149, 10.463, 9.783], [0.314, 2.493, 8.313], [7.405, 8.448, 8.158], [1.999, 9.945, 10.105], [0.814, 1.424, 7.223], [8.409, 8.034, 5.331], [5.873, 8.886, 7.77], [4.503, 4.567, 14.725], [0.693, 5.272, 6.908], [4.907, 9.004, 12.084], [7.755, 3.393, 10.619], [3.574, 0.929, 6.115], [9.287, 2.164, 8.706], [9.808, 2.032, 11.33], [3.861, 0.274, 7.59], [10.26, 9.646, 14.93], [2.281, 0.068, 5.603], [0.713, 9.357, 9.311], [3.943, 6.257, 10.894], [10.582, 5.03, 12.094], [4.411, 2.765, 12.9], [0.983, 6.384, 9.716], [8.66, 2.092, 10.185], [7.341, 1.998, 14.51], [2.27, 10.205, 11.685], [7.872, 6.982, 7.654], [10.147, 10.115, 5.552], [5.003, 0.852, 5.317], [6.298, 9.795, 11.983], [0.43, 7.879, 9.903], [0.218, 3.897, 7.572], [7.671, 3.791, 12.197], [5.062, 2.881, 9.938], [9.927, 5.966, 6.136], [1.153, 6.205, 8.135], [3.965, 5.503, 12.373], [7.592, 0.254, 5.326], [1.744, 9.014, 12.615], [3.555, 4.084, 8.08], [7.746, 0.767, 10.444], [0.688, 6.257, 12.914], [7.871, 0.464, 14.568], [0.89, 2.367, 11.261], [6.264, 4.364, 6.322], [4.826, 4.308, 13.148], [9.894, 10.152, 9.806], [10.446, 5.396, 10.494], [4.898, 4.13, 8.994], [1.719, 1.203, 12.005], [6.743, 2.852, 5.872], [3.355, 4.049, 6.455], [1.063, 3.72, 12.141], [0.94, 9.397, 7.705], [4.732, 4.597, 5.766], [8.635, 9.6, 5.854], [7.689, 8.629, 9.755], [5.304, 9.573, 21.695], [8.393, 3.187, 14.981], [7.294, 2.322, 12.862], [4.034, 2.927, 17.187], [5.002, 4.774, 16.708], [8.073, 0.826, 23.455], [2.775, 9.571, 21.489], [1.533, 2.573, 23.077], [8.072, 7.829, 23.466], [10.762, 4.611, 15.266], [8.072, 4.322, 23.461], [5.629, 4.327, 23.503], [1.633, 9.927, 15.971], [5.629, 7.821, 23.506], [5.308, 2.575, 21.69], [4.432, 4.355, 19.873], [8.05, 9.399, 18.189], [9.365, 4.323, 19.89], [5.93, 2.139, 15.242], [1.769, 1.509, 18.868], [6.778, 2.574, 23.084], [10.551, 9.572, 21.698], [10.213, 2.763, 15.998], [5.362, 9.096, 17.926], [3.398, 2.607, 19.083], [5.631, 0.826, 23.506], [8.024, 6.082, 21.506], [6.776, 9.573, 23.087], [7.654, 6.627, 18.809], [6.58, 5.989, 16.1], [8.824, 10.099, 16.264], [1.528, 6.074, 23.08], [10.894, 2.789, 19.429], [9.686, 9.629, 19.2], [10.523, 9.794, 17.482], [4.19, 7.823, 21.975], [6.772, 6.074, 23.087], [1.066, 6.451, 18.37], [9.533, 1.059, 19.828], [9.437, 7.825, 21.988], [1.543, 7.716, 15.358], [8.022, 9.575, 21.502], [6.322, 5.351, 19.6], [5.307, 6.075, 21.687], [10.885, 4.327, 23.508], [1.92, 4.038, 19.475], [2.826, 7.826, 23.453], [1.206, 1.528, 15.764], [10.553, 6.077, 21.694], [9.646, 6.043, 18.829], [3.855, 9.551, 19.036], [4.357, 0.932, 19.761], [4.193, 4.324, 21.972], [2.552, 9.392, 17.673], [3.281, 0.01, 15.097], [2.779, 2.576, 21.489], [9.762, 7.773, 19.878], [2.826, 4.32, 23.446], [1.142, 6.073, 16.379], [4.195, 0.824, 21.972], [9.441, 4.326, 21.986], [10.886, 0.825, 23.506], [10.555, 2.577, 21.694], [1.531, 9.571, 23.079], [3.902, 7.797, 19.924], [9.443, 0.825, 21.984], [2.826, 0.821, 23.443], [8.543, 7.205, 13.874], [6.676, 7.769, 17.413], [2.777, 6.08, 21.493], [10.884, 7.822, 23.51], [8.028, 2.579, 21.5], [3.082, 5.544, 16.881], [5.182, 6.254, 18.254], [9.524, 6.329, 16.827], [4.344, 7.816, 11.111], [6.547, 3.952, 18.287], [8.478, 5.538, 15.079], [3.818, 1.993, 15.061], [7.23, 8.879, 13.703], [5.526, 1.353, 11.257], [10.342, 8.232, 13.304], [7.606, 2.036, 18.829], [7.386, 8.714, 15.832], [6.403, 4.678, 12.725], [5.06, 8.265, 13.524], [8.824, 1.48, 16.961], [3.0, 7.28, 13.691], [3.87, 10.301, 12.027], [10.362, 3.641, 17.723], [2.981, 5.999, 19.186]]}, "run_times": ["melt and quench of 2 cells with the learned potential PET-MAD, 64 runs (163 atoms): 2,431 to 6,362 s each on 4 vCPUs (AMD EPYC, Intel Xeon).", "r²SCAN relaxation, 128 runs (163 atoms): 152 to 1,458 s each on 16 vCPUs (AMD EPYC, Intel Xeon).", "HSE06 single point, 4 runs (163 atoms): 861 to 1,273 s each on 16 vCPUs (AMD EPYC, Intel Xeon)."]}